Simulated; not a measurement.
{"formula": "Hg4AsI5", "space_group": "Cmce", "property": "Bader charges", "method": {"name": "r²SCAN+rVV10, with Bader's analysis of the density", "program": "our DFT code", "known_error": "In our tests on over 100 crystals, our DFT code's and VASP's mean charges of an element differed by 0.01 e in the median, and by about 0.3 e at most, in perchlorates, where our DFT code's match a calculation with all the electrons."}, "notes": ["Sites are numbered by element in the order of the structure's list, and are given only where an element's atoms differ by 0.05 e or more.", "A Bader charge is not an oxidation state: in a salt it's usually smaller, and in an alloy it also counts how the atoms share the space.", "Our own script averages the atoms' charges, and gives any maximum of the density on a bond between two like atoms of a non-metal or metalloid to those atoms.", "The values leave out spin–orbit coupling.", "The remaining notes are on the crystal's structure and ground state.", "The gap of a halide in r²SCAN+rVV10 is typically 25 to 35% too narrow, by our tests.", "With spin–orbit coupling a gap in r²SCAN+rVV10 is usually too narrow, so it needn't be nearer the real one than the gap without."], "caution": "The crystal's structure or ground state is in some doubt; see the notes after the results.", "structure": {"cell": {"a": 11.957, "b": 12.147, "c": 19.919}, "sites": [["Hg", "8f", 0, 0.0565, 0.1704], ["Hg", "8f", 0, 0.2324, 0.3285], ["Hg", "16g", 0.1647, 0.1045, 0.6724], ["As", "8f", 0, 0.105, 0.7507], ["I", "8e", 0.25, 0.1427, 0.25], ["I", "8f", 0, 0.0715, 0.4192], ["I", "8f", 0, 0.2168, 0.0795], ["I", "16g", 0.178, 0.111, 0.9217]], "relaxed_in": "r²SCAN+rVV10", "starting_structure": "a calculated one from the Materials Project"}, "values": {"mean_charges_e": {"Hg": 0.35, "As": 0.08, "I": -0.29}, "charges_of_unlike_sites_e": {"I1": -0.51, "I2": -0.25, "I3": -0.24, "I4": -0.23}, "mean_basin_volumes_Å3": {"Hg": 26.2, "As": 21.8, "I": 46.2}}, "ground_state": {"method": "r²SCAN+rVV10", "program": "our DFT code", "energy_above_hull_meV_per_atom": 0, "magnetic_order": "none"}, "notes_on_the_results": {"notes": ["The remaining notes are on the crystal's structure and ground state.", "The ground state's band edges weren't searched for again with spin–orbit coupling, so its gap with that may be too wide."]}, "run_times": {"this_property": ["Our DFT code, r²SCAN+rVV10 single point with Bader charges (40 atoms, 30 k-points): 80 s on 16 vCPUs (Intel Xeon)."]}}